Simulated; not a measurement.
{"formula": "Zr2Pt4Zn3", "space_group": "C2/m", "property": "relaxed structure and formation energy", "method": {"name": "r²SCAN", "program": "our DFT code", "known_error": "On alloys and other crystals with few anions or none in our tests, it missed measured formation enthalpies by 0.05 eV per atom and volumes by 1.5% on average. Its competing phases and elements may have used any of our builds. Put on one zero, their energies agreed within 0.13 meV per atom in nine of ten, but about one magnetic run in fifty ended in another state."}, "notes": ["A learned potential took the relaxation's first steps, and DFT finished it. No distortion of lower symmetry was looked for, except any that an order of spins or orbitals brings, so the crystal may be unstable against one.", "The values with spin–orbit coupling rest on a further run, with no atom moved. All the others leave it out. In our tests on six compounds, our DFT code and VASP differed by 0.01 eV per atom on average in the coupling's effect on the formation energy.", "The hull is built from a list of measured and predicted phases of these elements, in the same method. Most of those were relaxed by a learned potential and then loosely by DFT, which in a few left the potential's cell as it was.", "In our tests the cohesive energies of 22 transition metals missed by 0.4 eV per atom on average, and a compound carries its elements' errors in proportion.", "The states at the Fermi level are averaged over about 0.1 eV.", "A label such as Pt1 counts that element's sites, in the structure's order.", "The formation energy is relative to ω-Zr (lower in r²SCAN than its usual form), fcc Pt and hcp Zn.", "Our list of phases has no other structure of this formula, so none was compared."], "values": {"formation_energy_eV_per_atom": -0.838, "energy_above_hull_meV_per_atom": 53, "cohesive_energy_eV_per_atom": 5.12, "band_gap_eV": 0.0, "states_at_fermi_level_per_eV_per_atom": 0.3, "unenhanced_sommerfeld_coefficient_mJ_per_K2_per_mol_of_atoms": 0.7, "density_g_per_cm3": 13.4, "volume_Å3_per_atom": 15.96, "magnetic_order": "none", "formation_energy_with_spin_orbit_eV_per_atom": -0.818, "band_gap_with_spin_orbit_eV": 0.0, "states_at_fermi_level_with_spin_orbit_per_eV_per_atom": 0.31, "dimensions_of_bonding": 3, "is_polar": false, "nearest_neighbours_Å": {"Zn–Zn": 2.46, "Pt–Zn": 2.69, "Zr–Pt": 2.77}, "neighbours": {"Zr": "7 Pt at 2.77 to 2.88 Å and 5 Zn (2 at 2.83 and 3 at 2.91 Å) [cuboctahedron]", "Pt1": "6 Zn at 2.69 to 2.87 Å, 3 Zr (2 at 2.78 and 1 at 2.88 Å) and 3 Pt (2 at 2.92 and 1 at 2.94 Å) [cuboctahedron]", "Pt2": "4 Zn (2 at 2.77, 1 at 2.79 and 1 at 2.87 Å), 4 Zr (1 at 2.77, 2 at 2.82 and 1 at 2.83 Å) and 4 Pt (2 at 2.90 and 2 at 2.92 Å) [cuboctahedron]", "Zn1": "8 Pt (4 at 2.77, 2 at 2.79 and 2 at 2.87 Å) and 4 Zr at 2.91 Å [cuboctahedron]", "Zn2": "3 Zn (1 at 2.46 and 2 at 3.07 Å), 6 Pt at 2.69 to 2.87 Å and 3 Zr (2 at 2.83 and 1 at 2.91 Å) [cuboctahedron]"}, "lowest_mixture_of_other_formulas": [{"formula": "ZrPt2Zn", "space_group": "Pmmn", "share_of_atoms": 0.741, "formation_energy_eV_per_atom": -0.978, "structure_is_from": "OQMD"}, {"formula": "PtZn3", "space_group": "I4/mmm", "share_of_atoms": 0.148, "formation_energy_eV_per_atom": -0.441, "structure_is_from": "the Materials Project"}, {"formula": "ZrPtZn", "space_group": "Cmcm", "share_of_atoms": 0.111, "formation_energy_eV_per_atom": -0.914, "structure_is_from": "Alexandria"}], "energy_above_that_mixture_meV_per_atom": 53}, "structure": {"cell": {"a": 8.78, "b": 4.077, "c": 8.451, "beta": 108.3}, "sites": [["Zr", "4i", 0.3158, 0, 0.7738], ["Pt", "4i", 0.0296, 0, 0.3384], ["Pt", "4i", 0.3444, 0, 0.1102], ["Zn", "2a", 0, 0, 0], ["Zn", "4i", 0.3528, 0, 0.4431]], "relaxed_in": "r²SCAN", "before_relaxation": {"source": "a calculated one from the Alexandria database", "space_group": "C2/m", "cell": {"a": 8.854, "b": 4.113, "c": 8.522, "beta": 108.34}, "sites": [["Zr", "4i", 0.3165, 0, 0.7743], ["Pt", "4i", 0.0281, 0, 0.3378], ["Pt", "4i", 0.3441, 0, 0.1101], ["Zn", "2a", 0, 0, 0], ["Zn", "4i", 0.3516, 0, 0.4431]]}}, "notes_on_the_results": {"notes": ["No lower state came from starting with parallel spins.", "Its electrons could fill whole bands, but these overlap the next by at least 0.91 eV."]}, "run_times": {"relaxation_and_ground_state": ["The learned potential PET-MAD, first guess at the structure, which DFT may not use (9 atoms): 11 s on 4 vCPUs (AMD EPYC).", "Our DFT code, r²SCAN single point, 2 runs (9 atoms): 13 s (240 k-points, light settings) and 14 s (72 k-points, spin-polarised) on 4 vCPUs (AMD EPYC).", "Our DFT code, r²SCAN single point, 3 runs (9 atoms): from 9 s to 10 s (both of those: 240 k-points, spin-polarised, light settings) on 16 vCPUs (AMD EPYC), summing to 29 s.", "Our DFT code, r²SCAN relaxation (9 atoms, 288 k-points, 5 steps): 13 s on 16 vCPUs (AMD EPYC).", "Our DFT code, r²SCAN single point with band energies (9 atoms, 300 k-points, bands at 432 k-points): 15 s on 16 vCPUs (AMD EPYC).", "Our DFT code, r²SCAN single point with density of states (9 atoms, 144 k-points, 1,152-point k-mesh for the density of states): 10 s on 16 vCPUs (AMD EPYC).", "Our DFT code, r²SCAN+SOC single point with density of states (9 atoms, 144 k-points, 1,152-point k-mesh for the density of states): 37 s on 16 vCPUs (AMD EPYC).", "Together these used 30 vCPU-minutes."]}}